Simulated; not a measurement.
{"formula": "Y2Au4Zn3", "space_group": "Cmce", "property": "Mössbauer parameters", "of": {"nucleus": "197Au"}, "method": {"name": "r²SCAN", "program": "dft", "known_error": "Those of linear gold(I) were 11 to 38% too small, and those of square-planar gold(III) up to 1.9 mm/s off, most of all where the measured one is near zero."}, "notes": ["Spin–orbit coupling is left out, which can move the gradients at and beside Au. In our tests it moved some heavy elements' by next to nothing, and Bi's in Bi₂Se₃ by over half.", "The line was fitted to shifts from −1.47 to +2.45 mm/s, so one outside that range may be further off."], "structure": {"cell": {"a": 5.614, "b": 15.261, "c": 7.986}, "sites": [["Y", "8f", 0, 0.1131, 0.4129], ["Au", "8e", 0.25, 0.4489, 0.25], ["Au", "8f", 0, 0.1846, 0.0301], ["Zn", "4a", 0, 0, 0], ["Zn", "8e", 0.25, 0.2762, 0.25]], "relaxed_in": "r²SCAN", "starting_structure": "a calculated one from the Alexandria database"}, "values": {"sites": {"Au1": {"isomer_shift_mm_per_s": null, "quadrupole_splitting_mm_per_s": 1.46, "Vzz_1e21_V_per_m2": 12.8, "asymmetry": 0.69, "Vzz_axis": "along b (towards a neighbouring Zn)"}, "Au2": {"isomer_shift_mm_per_s": null, "quadrupole_splitting_mm_per_s": -1.76, "Vzz_1e21_V_per_m2": -16.4, "asymmetry": 0.28, "Vzz_axis": "at 57° to its shortest bond (to Zn)"}}}, "ground_state": {"method": "r²SCAN", "program": "dft", "energy_above_hull_meV_per_atom": 34, "magnetic_order": "none"}, "notes_on_the_results": {"notes": ["The parameters are for atoms at rest. Velocities are for the γ ray of 77.3 keV. The splitting has the sign of eQVzz, for the ground level's tabulated quadrupole moment Q of +547 mb (Stone, IAEA, INDC(NDS)-0833, 2021). A site's number counts its element's sites in the structure's order.", "At Au1 the isomer shift comes out as +4.19 mm/s.", "At Au2 the isomer shift comes out as +4.54 mm/s.", "By Löwdin's projections in the DFT code, Au1's d orbitals hold 9.69 electrons, and dxy + dx²−y² − (dxz + dyz)/2 − dz² is −0.01, with z along the axis of Vzz; Au2's d orbitals hold 9.68 electrons, and dxy + dx²−y² − (dxz + dyz)/2 − dz² is +0.01, with z along the axis of Vzz. These counts move charge from anions to cations, so they compare only between sites with like neighbours, and to about 0.03 electron. A positive imbalance makes Vzz more positive, but uneven p orbitals, which aren't counted, often outweigh it.", "The isomer shift is against a source in Pt, from the density at the nucleus by a straight line that is fitted to the measured shifts of 12 sites. It misses those by nearly a fifth of their range, so the shift isn't given as a value."]}, "run_times": {"this_property": ["r²SCAN single point with electric field gradients (18 atoms, 600 k-points): 92 s on 4 vCPUs (Intel Xeon).", "r²SCAN single point with electric field gradients on a coarser k-mesh as a check (18 atoms, 300 k-points): 59 s on 4 vCPUs (Intel Xeon).", "r²SCAN single point (18 atoms, 300 k-points): 63 s on 16 vCPUs (Intel Xeon).", "Together these used 27 vCPU-minutes."]}}